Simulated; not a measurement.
{"formula": "Al2CS", "space_group": "I-42d", "property": "surface energy and band edges", "of": {"face": "(1 0 1)", "terminations": ["half a plane of S, with Al at 0.56 Å beneath it as cut", "half a plane of S, with Al at 0.89 Å beneath it as cut"]}, "method": {"name": "r²SCAN on a slab, with HSE06 for the band edges that are marked so", "program": "dft", "known_error": "In our tests on ten faces, ionisation energies were on average 0.4 eV off in HSE06 and 0.8 in r²SCAN, and up to 1.1 and 1.7 too low (MgO), and seven faces' affinities 0.3 and 0.4 eV off on average, and up to 0.9 and 1.2; the surface energy is untested."}, "notes": ["The band edges given are the crystal's own.", "The surface stress is rough: in our test on one face of a metal, it went from 0.8 to 1.9 N/m with the mesh and the thickness.", "The cut leaves half of one plane on each side, and a face that ends in a whole plane can have very different values.", "The cut breaks 11.0 Al–S (2.38 Å) and 3.7 Al–C (1.95 Å) bonds per nm², for the two new faces together.", "The slab's two sides differ, so its energy and stress are their means, and any pair of numbers is in the order of the terminations.", "The slab is bare and stoichiometric. A learned potential (PET-OMat) chose its cut and starting positions, from which r²SCAN relaxed it, with its middle held. A reconstruction may have been missed.", "The remaining notes are on the crystal's structure and ground state.", "The gap in r²SCAN is typically 20 to 30% too narrow, by our tests."], "caution": "Some of these results are doubtful; see the notes after them.", "values": {"mean_surface_energy_J_per_m2": 1.79, "ionisation_energy_eV": [6.15, 6.54], "electron_affinity_eV": [4.07, 4.46], "ionisation_energy_hse06_eV": [6.48, 6.91], "electron_affinity_hse06_eV": [3.96, 4.39], "work_function_eV": [5.06, 5.45], "mean_tensile_surface_stress_averaged_over_directions_N_per_m": 0.1, "outer_atoms_move_out_from_slab_middle_A": [{"S": 0.11}, {"S": 0.24}]}, "structure": {"cell": {"a": 5.015, "c": 9.68}, "sites": [["Al", "8d", 0.1762, 0.25, 0.125], ["C", "4a", 0, 0, 0], ["S", "4b", 0, 0, 0.5]], "relaxed_in": "r²SCAN", "starting_structure": "a calculated one from the Open Quantum Materials Database", "slab": {"atoms": 80, "thickness_A": 22.3, "surface_cell": {"a": 6.0, "b": 9.29, "gamma": 101.2}}}, "ground_state": {"method": "r²SCAN", "program": "dft", "energy_above_hull_meV_per_atom": 0, "magnetic_order": "none"}, "notes_on_the_results": {"notes": ["The slab has no gap, because its faces have states of their own or charge passes between them. Moments or a larger reconstruction could open a gap and lower the energy.", "HSE06 was run on a mesh that is coarse for a slab with no gap, so its band edges are less sure.", "Another cut of this face, which the learned potential puts about as low or lower, wasn't calculated to the end or failed a check."]}, "run_times": {"this_property": ["The learned potential PET-OMat, first guess at the structure, which DFT may not use (8 atoms): 7 s on 4 vCPUs (Intel Xeon).", "The learned potential PET-OMat, screening and relaxations of candidate slabs, 4 runs (at most 128 atoms): from 43 s (1 face) to 4.4 min (13 faces) on 16 vCPUs (Intel Xeon), summing to 6.7 min.", "r²SCAN relaxation in a fixed cell (24 atoms, 9 k-points, cell with vacuum, 5 steps): 41 s on 4 vCPUs (Intel Xeon Platinum 8175M).", "r²SCAN relaxation in a fixed cell, 6 runs (cell with vacuum): from 16 s (40 atoms, 9 k-points, 5 steps) to 1.7 min (80 atoms, 24 k-points, 6 steps) on 16 vCPUs (AMD EPYC), summing to 4.2 min.", "r²SCAN single point, 9 runs: from 5 s (8 atoms, 96 k-points) to 78 s (8 atoms, 1,656 k-points) on 4 vCPUs, summing to 3.6 min.", "r²SCAN single point, 14 runs: from 15 s (48 atoms, 8 k-points, cell with vacuum) to 2.5 min (80 atoms, 54 k-points, cell with vacuum) on 16 vCPUs (AMD EPYC), summing to 13 min.", "r²SCAN single point with band energies, 2 runs (cell with vacuum): 31 s (40 atoms, 16 k-points, bands at 20 k-points) and 63 s (80 atoms, 18 k-points, bands at 18 k-points) on 16 vCPUs (AMD EPYC).", "r²SCAN single point with band energies (8 atoms, 75 k-points, bands at 1 k-point): 5 s on 4 vCPUs (AMD EPYC).", "HSE06 single point with band energies (8 atoms, 75 k-points, bands at 2 k-points): 12 s on 16 vCPUs (AMD EPYC).", "HSE06 single point, 3 runs (cell with vacuum): from 40 s (24 atoms, 4 k-points) to 18 min (48 atoms, 12 k-points) on 16 vCPUs (AMD EPYC), summing to 30 min.", "Together these used 15 vCPU-hours.", "These runs were for 5 cuts of its faces together."]}}